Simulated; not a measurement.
{"formula": "Sc3As2Te", "space_group": "I4/mmm", "property": "phonon-limited electrical resistivity", "method": {"name": "Harmonic phonons and their coupling to the electrons by linear response in PBEsol, with spin–orbit coupling, and then the Boltzmann equation, whose result our own script scales to the converged plasma energy", "program": "dft", "known_error": "In our tests on 16 heavy metals it gave 0.6 to 1.3 times the measured resistivities, and typically 0.85 times."}, "notes": ["The mesh of phonons stands for a supercell 12 Å wide. The electrons' smearing of 0.4 eV, with which the phonons were calculated, can hide a weak charge-density wave. For the sums over the Fermi surface, the phonons and their coupling were interpolated onto a much denser mesh.", "The resistivity that is given without an axis is the inverse of the conductivity's mean over directions, the mean free path is a mean too, and the plasma energy a root mean square.", "In our tests on 19 superconductors, which were without spin–orbit coupling, λ in PBEsol missed the value inferred from experiment by a factor of 1.4 on average.", "It's in PBEsol since we don't run r²SCAN's linear response with spin–orbit coupling."], "caution": "Some of these results are doubtful; see the notes after them.", "values": {"resistivity_300K_microohm_cm": 21, "resistivity_by_axis_300K_microohm_cm": {"a": 20, "c": 22}, "resistivity_rise_300K_percent_per_K": 0.37, "resistivity_77K_microohm_cm": 2.8, "resistivity_of_8nm_wire_along_best_of_three_axes_300K_microohm_cm": 38, "current_weighted_mean_free_path_300K_nm": 9.8, "drude_lifetime_300K_fs": 15, "electronic_thermal_conductivity_by_wiedemann_franz_300K_W_per_m_K": 35, "plasma_energy_eV": 4.0, "plasma_energy_by_axis_eV": {"a": 4.0, "c": 3.8}, "root_mean_square_fermi_speed_1e6_m_per_s": 0.64, "states_of_both_spins_at_fermi_level_per_eV_per_atom": 0.31, "electron_phonon_coupling_lambda": 0.24, "transport_electron_phonon_coupling": 0.3, "phonon_energy_below_which_half_of_the_transport_coupling_lies_meV": 22, "phonon_energy_below_which_half_of_the_resistivity_at_77K_lies_meV": 16}, "structure": {"cell": {"a": 3.979, "c": 16.777}, "sites": [["Sc", "2a", 0, 0, 0], ["Sc", "4e", 0, 0, 0.3234], ["As", "4e", 0, 0, 0.1644], ["Te", "2b", 0, 0, 0.5]], "relaxed_in": "r²SCAN", "starting_structure": "a calculated one from the Alexandria database"}, "ground_state": {"method": "r²SCAN", "program": "dft", "energy_above_hull_meV_per_atom": 89, "magnetic_order": "none"}, "notes_on_the_results": {"notes": ["The values aren't for the structure given, but for the one to which it relaxes again in PBEsol without spin–orbit coupling, where its volume is 3.6% smaller.", "In μΩ cm, the resistivity is 1207 times the transport coupling, λ_tr, over the square of the plasma energy in eV, times 0.94 for how fully 300 K excites the phonons, and times 0.98 for the rest: the current favours the states that scatter least, and the bands change within kT of the Fermi level. The rise with temperature and the value at 77 K are by Ziman's formula, which at 77 K lay 10 to 80% above the full Boltzmann equation in our tests.", "The wire is a square one along c, the best of three directions at right angles, whose walls scatter every electron diffusely. Wires in other directions may differ: in our two tests on cubic metals, they gave up to 7% more in NiAl, and about twice as much in ReO₃.", "The mean free path isn't scaled to the converged plasma energy, and its convergence with the mesh for the Fermi surface wasn't checked. With an eighth of the points on the mesh for the Fermi surface, the resistivity comes out 1% lower, and the wire's differs by under 1%. The full mesh's density of states is within 3% of the converged one. The phonons' own mesh wasn't refined. The phonons were calculated directly at none of the wavevectors that would double the primitive cell, so an instability there could be missed.", "The remaining notes are on the crystal's structure and ground state.", "The crystal lies 89 meV per atom above another structure of this formula, one built by analogy with a form of Sc₃P₂Te, in space group P6_3/mmc."]}, "run_times": {"this_property": ["PBEsol single point, 2 runs (6 atoms): 2 s (64 k-points) and 5 s (675 k-points) on 4 vCPUs (AMD EPYC 9R45).", "PBEsol relaxation (6 atoms, 400 k-points, 6 steps): 8 s on 4 vCPUs (Intel Xeon 6975P-C).", "PBEsol+SOC DFPT electron–phonon coupling with its ground state, Boltzmann resistivity and Eliashberg equations (6 atoms, 243 k-points, 9-point q-mesh, 9,000-point fine k- and q-mesh): 54 min on 60 vCPUs (Intel Xeon).", "Together these used 54 vCPU-hours."]}}